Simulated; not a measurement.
{"material": "amorphous Sm₁O₁.₀₉N₀.₂₇ on monolayer MoSe₂", "family": "amorphous insulators on monolayer channels", "design": {"channel": "MoSe2", "host": "Sm", "guest": null, "share": 0.2, "nitrogen": 0.2}, "what": "one periodic stack of amorphous Sm₁O₁.₀₉N₀.₂₇ and monolayer MoSe₂, with two interfaces", "formula": "Mo12Sm48H8N14O55Se24", "method": "A stack is periodic, with one perfect trigonal prismatic sheet of 12 formula units between the two faces of a film of the insulator. The film was melted and quenched alone by the learned potential PET-MAD, with every mass set to 25 u, and four hydrogens on each face, which extra anions balance (two H₂O in an oxide). Restraints kept it within 21 Å, the anions apart, and each hydrogen on an anion near its face. That potential, with D3's dispersion, laid the sheet on the film and set the stack's height. Then r²SCAN+rVV10 relaxed its atoms for up to about eight steps at Γ, and r²SCAN at one other k-point lined up the sheet and the film's middle by the potentials at their atoms. The insulator's edges are medians over 6 cells of the glass alone, which PET-MAD quenched and r²SCAN relaxed. They are from PBE0 with 1/ε∞ of exact exchange, in one snapshot of PET-MAD's zero-point and 300 K vibrations. The sheet is cut from the 2H crystal, as r²SCAN+rVV10 relaxes that. Its edges are the free sheet's in HSE06, each moved as spin–orbit coupling moves r²SCAN's. The code is our DFT code, but for the crystal, the spin–orbit shifts and the glass's ε∞, which are VASP's.", "check_against_measurements": {"summary": "This method failed its check, against 20 barriers for holes by photoemission on MoS₂ and WS₂ of one or more layers. A change of insulator was 1.31 eV off (root mean square), where 0.5 was allowed and predicting no change gives 1.28. The values were 1.0 eV off, and the worst, one each of TiO₂ and ZnO, 2.5 eV. Three changes of channel on silica were 0.95 eV off, against 0.57. Six conduction edges by internal photoemission were from 0.4 eV too low to 1.4 eV too high. These figures are from before hydrogen was tethered to the anions in the melt. The channel's gap, which the barrier for electrons subtracts, is unchecked, as are the density, the permittivity and the bonds.", "properties": {}}, "known_limit": "Where our DFT code holds a lanthanide's 4f shell in the core, it uses pslibrary's PAW files with an added f projector. That projector was set by agreement with VASP, so a repeat in VASP isn't wholly independent.", "caveats": ["The barriers rest on the dipoles of the film's faces, which the potential and the assumed amount of hydrogen set, and the standard errors leave that out. The potential feels no long-range field, and nothing keeps a film unpolarised. So a stack's barriers are for the film's middle, between faces whose own can differ by 2 eV. An insulator that is grown on a sheet may meet it quite differently, and its screening of the sheet's gap isn't included.", "A stack has a gap if r²SCAN gives it over 0.3 eV at its one k-point. The others are averaged in, and the mean is unsound if they are the majority.", "The learned potential treated Sm as Y. DFT has Sm with its 4f shell in the core, so the edges leave out any 4f levels.", "By our own rule, a cell is partly crystallised if its cations' strongest Bragg peak is over half a perfect crystal's. Glassy ones have 0.15 to 0.4 of it, and some lie between.", "The hybrid's gaps of these glasses can miss those of real films by about 2 eV either way. Silica's is 9.9 eV against a measured 8.9 (Afanas'ev and Stesmans, 2000).", "The quick quench leaves defects in some films, such as molecules of water, or silicon with under four anions."], "this_stack": {"electron_barrier_ev": 2.252, "hole_barrier_ev": -0.65, "r2scan_gap_at_one_k_point_ev": 0.391}, "mean_of_all_stacks": {"electron_barrier_ev": null, "hole_barrier_ev": null, "percent_with_a_gap": 31.25}, "partly_crystallised": false, "strongest_bragg_peak_of_the_cations": 0.405, "closest_pair_across_without_hydrogen": {"atoms": "Se–O", "angstrom": 2.71}, "hydrogens_on_no_anion": 0, "quench_ps": 13.8, "structure_from_learned_potential": {"lattice_angstrom": [[11.46, 0.0, 0.0], [-5.73, 9.924, 0.0], [0.0, 0.0, 24.316]], "sites_fractional": [["Mo", 0.2005, 0.6595, 0.0623], ["Se", 0.8653, 0.323, 0.9944], ["Se", 0.8654, 0.3259, 0.1301], ["Mo", 0.365, 0.9914, 0.0606], ["Se", 0.0339, 0.659, 0.9933], ["Se", 0.0319, 0.6603, 0.1284], ["Mo", 0.2006, 0.1572, 0.0602], ["Se", 0.8645, 0.8255, 0.9927], ["Se", 0.8663, 0.8245, 0.1298], ["Mo", 0.3677, 0.4936, 0.0631], ["Se", 0.0321, 0.1592, 0.9942], ["Se", 0.0372, 0.1579, 0.128], ["Mo", 0.5331, 0.8256, 0.062], ["Se", 0.2007, 0.4925, 0.9964], ["Se", 0.2, 0.4926, 0.1313], ["Mo", 0.5322, 0.3233, 0.0605], ["Se", 0.1976, 0.9902, 0.992], ["Se", 0.1988, 0.9914, 0.1291], ["Mo", 0.6994, 0.6591, 0.0613], ["Se", 0.367, 0.3287, 0.9934], ["Se", 0.366, 0.3235, 0.1293], ["Mo", 0.8661, 0.9916, 0.062], ["Se", 0.532, 0.6591, 0.9938], ["Se", 0.5347, 0.6598, 0.1306], ["Mo", 0.6983, 0.158, 0.0622], ["Se", 0.3665, 0.8236, 0.9933], ["Se", 0.3665, 0.8267, 0.1299], ["Mo", 0.8661, 0.4913, 0.0607], ["Se", 0.5332, 0.1575, 0.9927], ["Se", 0.53, 0.1574, 0.1289], ["Mo", 0.0322, 0.8265, 0.0606], ["Se", 0.6992, 0.492, 0.9928], ["Se", 0.6988, 0.49, 0.1274], ["Mo", 0.0331, 0.3253, 0.0627], ["Se", 0.7001, 0.9925, 0.9942], ["Se", 0.6993, 0.9925, 0.1305], ["Sm", 0.3371, 0.3065, 0.3139], ["Sm", 0.9789, 0.6033, 0.3588], ["O", 0.6115, 0.0078, 0.3885], ["O", 0.4972, 0.1391, 0.7601], ["O", 0.3977, 0.7388, 0.5762], ["Sm", 0.3621, 0.2411, 0.7373], ["O", 0.3289, 0.3298, 0.4103], ["O", 0.4818, 0.2831, 0.2538], ["Sm", 0.6008, 0.8244, 0.43], ["Sm", 0.2448, 0.9578, 0.3219], ["Sm", 0.9454, 0.3434, 0.2881], ["O", 0.9409, 0.1899, 0.5895], ["Sm", 0.8969, 0.8103, 0.4211], ["Sm", 0.0976, 0.3438, 0.8377], ["O", 0.5, 0.7476, 0.3424], ["O", 0.0053, 0.2008, 0.3432], ["Sm", 0.7825, 0.9627, 0.8491], ["O", 0.6784, 0.5954, 0.2353], ["O", 0.8137, 0.4466, 0.289], ["Sm", 0.4266, 0.3916, 0.8585], ["O", 0.4691, 0.8833, 0.4758], ["N", 0.636, 0.9508, 0.6554], ["Sm", 0.1744, 0.5665, 0.5746], ["Sm", 0.1475, 0.2199, 0.6191], ["N", 0.8266, 0.5203, 0.8458], ["Sm", 0.1419, 0.3872, 0.397], ["N", 0.0719, 0.4549, 0.7686], ["O", 0.7782, 0.1818, 0.4875], ["O", 0.4126, 0.7646, 0.7558], ["O", 0.9826, 0.0329, 0.6636], ["Sm", 0.8945, 0.6226, 0.5579], ["O", 0.267, 0.4385, 0.5829], ["Sm", 0.2687, 0.3653, 0.5031], ["O", 0.0762, 0.7284, 0.7454], ["Sm", 0.988, 0.5218, 0.6948], ["N", 0.5409, 0.4271, 0.7831], ["Sm", 0.803, 0.2772, 0.5811], ["O", 0.3443, 0.1679, 0.8766], ["N", 0.7856, 0.7532, 0.7135], ["O", 0.3453, 0.9454, 0.6762], ["O", 0.2603, 0.7934, 0.8416], ["O", 0.6965, 0.6092, 0.6007], ["Sm", 0.5, 0.0797, 0.4381], ["O", 0.5944, 0.9458, 0.8731], ["Sm", 0.4381, 0.7633, 0.849], ["O", 0.4915, 0.4655, 0.5133], ["O", 0.1269, 0.721, 0.5324], ["Sm", 0.8111, 0.8357, 0.6181], ["O", 0.0152, 0.9364, 0.4951], ["Sm", 0.6283, 0.8121, 0.7326], ["O", 0.7557, 0.9036, 0.2922], ["N", 0.2612, 0.1753, 0.5502], ["O", 0.247, 0.2833, 0.8127], ["Sm", 0.5008, 0.2952, 0.5687], ["O", 0.8178, 0.9592, 0.4257], ["Sm", 0.2535, 0.7534, 0.4621], ["Sm", 0.5549, 0.4597, 0.4262], ["Sm", 0.1903, 0.1014, 0.4428], ["N", 0.9487, 0.3965, 0.3853], ["O", 0.5675, 0.1366, 0.5767], ["Sm", 0.684, 0.3464, 0.7865], ["Sm", 0.1215, 0.0581, 0.8424], ["O", 0.0808, 0.9683, 0.3776], ["N", 0.197, 0.593, 0.6628], ["N", 0.07, 0.2208, 0.4607], ["Sm", 0.5511, 0.1298, 0.6717], ["O", 0.7851, 0.2654, 0.6729], ["O", 0.235, 0.3084, 0.6957], ["Sm", 0.6352, 0.5249, 0.6857], ["N", 0.8959, 0.7345, 0.3191], ["Sm", 0.5975, 0.9568, 0.3007], ["O", 0.2374, 0.5452, 0.4702], ["Sm", 0.0597, 0.6163, 0.8238], ["O", 0.1963, 0.0987, 0.2811], ["O", 0.9873, 0.137, 0.8614], ["O", 0.9292, 0.871, 0.8333], ["O", 0.9569, 0.489, 0.5973], ["O", 0.4916, 0.6255, 0.6726], ["O", 0.6695, 0.6764, 0.4098], ["O", 0.2899, 0.9774, 0.4701], ["O", 0.9564, 0.1796, 0.2397], ["N", 0.5001, 0.3, 0.6586], ["O", 0.0618, 0.4781, 0.8913], ["N", 0.6939, 0.8438, 0.5387], ["Sm", 0.3121, 0.9204, 0.7677], ["O", 0.7766, 0.0165, 0.7657], ["Sm", 0.7765, 0.6736, 0.8026], ["Sm", 0.906, 0.0613, 0.5095], ["O", 0.3823, 0.8909, 0.2807], ["O", 0.0724, 0.5939, 0.2765], ["Sm", 0.8339, 0.1505, 0.3959], ["O", 0.7295, 0.4037, 0.5364], ["N", 0.2446, 0.4504, 0.3068], ["O", 0.1931, 0.0257, 0.7622], ["Sm", 0.8207, 0.3931, 0.4579], ["O", 0.6297, 0.3108, 0.4181], ["N", 0.9922, 0.8091, 0.6126], ["Sm", 0.0183, 0.8684, 0.7052], ["O", 0.8974, 0.6165, 0.4479], ["Sm", 0.6215, 0.2943, 0.3207], ["Sm", 0.8882, 0.6263, 0.2432], ["Sm", 0.2878, 0.6791, 0.3054], ["O", 0.7352, 0.1812, 0.3087], ["O", 0.7925, 0.4989, 0.728], ["Sm", 0.6672, 0.6859, 0.3147], ["Sm", 0.3876, 0.786, 0.6635], ["O", 0.6289, 0.7425, 0.8213], ["O", 0.1993, 0.7448, 0.3737], ["Sm", 0.8448, 0.1122, 0.6877], ["Sm", 0.5102, 0.6198, 0.5767], ["Sm", 0.98, 0.0278, 0.2991], ["O", 0.5516, 0.4497, 0.3367], ["Sm", 0.2728, 0.5054, 0.7199], ["O", 0.3279, 0.5232, 0.8721], ["O", 0.4062, 0.1207, 0.3643], ["Sm", 0.1642, 0.9352, 0.5545], ["Sm", 0.574, 0.9378, 0.5593], ["H", 0.9022, 0.1428, 0.2073], ["H", 0.4375, 0.2146, 0.2262], ["H", 0.6092, 0.5015, 0.2318], ["H", 0.2062, 0.4155, 0.2681], ["H", 0.9863, 0.4447, 0.916], ["H", 0.8165, 0.5109, 0.8876], ["H", 0.3841, 0.1297, 0.9002], ["H", 0.2925, 0.5229, 0.9086]]}, "structure_after_r2scan": {"lattice_angstrom": [[11.46, 0.0, 0.0], [-5.73, 9.924, 0.0], [0.0, 0.0, 24.316]], "sites_fractional": [["Mo", 0.2383, 0.6341, 0.0626], ["Se", 0.9042, 0.2973, 0.9945], ["Se", 0.905, 0.3023, 0.1301], ["Mo", 0.4054, 0.9664, 0.0614], ["Se", 0.0738, 0.6393, 0.9942], ["Se", 0.0725, 0.6348, 0.13], ["Mo", 0.2405, 0.1339, 0.0621], ["Se", 0.9053, 0.8014, 0.9943], ["Se", 0.904, 0.8025, 0.1307], ["Mo", 0.4062, 0.4696, 0.0632], ["Se", 0.0744, 0.1331, 0.9941], ["Se", 0.0762, 0.1341, 0.131], ["Mo", 0.5714, 0.8002, 0.0606], ["Se", 0.2372, 0.4653, 0.9958], ["Se", 0.2374, 0.4665, 0.1316], ["Mo", 0.5713, 0.2981, 0.0628], ["Se", 0.2377, 0.9668, 0.9933], ["Se", 0.2409, 0.9683, 0.1311], ["Mo", 0.7371, 0.6341, 0.0623], ["Se", 0.4079, 0.3041, 0.9953], ["Se", 0.4051, 0.3018, 0.1308], ["Mo", 0.9073, 0.9696, 0.0629], ["Se", 0.5714, 0.6326, 0.9925], ["Se", 0.5721, 0.637, 0.1304], ["Mo", 0.7365, 0.1337, 0.0622], ["Se", 0.4036, 0.7986, 0.993], ["Se", 0.4067, 0.8005, 0.1303], ["Mo", 0.907, 0.4683, 0.061], ["Se", 0.5712, 0.1331, 0.9928], ["Se", 0.57, 0.1312, 0.1312], ["Mo", 0.0726, 0.8029, 0.0629], ["Se", 0.7368, 0.4658, 0.9947], ["Se", 0.7394, 0.4655, 0.1289], ["Mo", 0.0713, 0.2979, 0.0629], ["Se", 0.7405, 0.9687, 0.9941], ["Se", 0.7366, 0.9669, 0.13], ["Sm", 0.3412, 0.2978, 0.3126], ["Sm", 0.9782, 0.6006, 0.3509], ["O", 0.6106, 0.0114, 0.3794], ["O", 0.4682, 0.145, 0.7647], ["O", 0.3731, 0.7559, 0.5717], ["Sm", 0.3293, 0.2499, 0.7481], ["O", 0.3328, 0.3377, 0.4096], ["O", 0.4846, 0.2653, 0.2499], ["Sm", 0.5947, 0.8201, 0.4252], ["Sm", 0.2519, 0.9558, 0.3161], ["Sm", 0.9662, 0.3444, 0.2734], ["O", 0.9701, 0.2606, 0.5796], ["Sm", 0.9049, 0.817, 0.4162], ["Sm", 0.064, 0.3376, 0.8382], ["O", 0.5069, 0.7462, 0.3352], ["O", 0.0176, 0.199, 0.3307], ["Sm", 0.7613, 0.9731, 0.8617], ["O", 0.674, 0.5711, 0.2279], ["O", 0.8256, 0.4491, 0.2796], ["Sm", 0.4111, 0.4074, 0.8707], ["O", 0.4617, 0.8804, 0.4692], ["N", 0.6369, 0.9869, 0.656], ["Sm", 0.1395, 0.5565, 0.5748], ["Sm", 0.1466, 0.2486, 0.6244], ["N", 0.7924, 0.5169, 0.858], ["Sm", 0.1511, 0.3971, 0.3888], ["N", 0.0283, 0.4608, 0.7712], ["O", 0.7433, 0.161, 0.4908], ["O", 0.3839, 0.7854, 0.7609], ["O", 0.9595, 0.0601, 0.6624], ["Sm", 0.8729, 0.6453, 0.5526], ["O", 0.272, 0.4597, 0.5847], ["Sm", 0.2504, 0.3728, 0.501], ["O", 0.052, 0.7434, 0.7507], ["Sm", 0.9523, 0.5379, 0.695], ["N", 0.514, 0.4378, 0.7921], ["Sm", 0.7806, 0.288, 0.5821], ["O", 0.3454, 0.1739, 0.8813], ["N", 0.7636, 0.7756, 0.7204], ["O", 0.3051, 0.9584, 0.6726], ["O", 0.2294, 0.8088, 0.8513], ["O", 0.6709, 0.6104, 0.6041], ["Sm", 0.5139, 0.0909, 0.4384], ["O", 0.5713, 0.9535, 0.896], ["Sm", 0.4102, 0.7777, 0.8578], ["O", 0.4801, 0.4868, 0.5078], ["O", 0.1074, 0.7287, 0.5353], ["Sm", 0.7873, 0.8572, 0.6227], ["O", 0.016, 0.9358, 0.4931], ["Sm", 0.6075, 0.8414, 0.7373], ["O", 0.7563, 0.8953, 0.2759], ["N", 0.2419, 0.1889, 0.5493], ["O", 0.2234, 0.2811, 0.8284], ["Sm", 0.4851, 0.319, 0.5695], ["O", 0.8151, 0.9555, 0.4244], ["Sm", 0.238, 0.7605, 0.4628], ["Sm", 0.5711, 0.458, 0.4286], ["Sm", 0.2017, 0.1073, 0.4405], ["N", 0.9501, 0.3934, 0.3761], ["O", 0.5412, 0.1532, 0.5778], ["Sm", 0.6608, 0.3508, 0.7932], ["Sm", 0.1047, 0.0553, 0.8599], ["O", 0.0886, 0.9774, 0.3703], ["N", 0.1713, 0.6033, 0.6647], ["N", 0.0524, 0.2218, 0.4495], ["Sm", 0.5233, 0.1449, 0.674], ["O", 0.7641, 0.2962, 0.6772], ["O", 0.1971, 0.3245, 0.7104], ["Sm", 0.6025, 0.5401, 0.6911], ["N", 0.9064, 0.7463, 0.3081], ["Sm", 0.6029, 0.9561, 0.2892], ["O", 0.2006, 0.5422, 0.471], ["Sm", 0.0256, 0.6229, 0.8295], ["O", 0.2067, 0.0916, 0.2666], ["O", 0.9694, 0.1417, 0.8798], ["O", 0.8991, 0.8714, 0.8507], ["O", 0.9234, 0.5052, 0.5974], ["O", 0.4735, 0.6552, 0.6765], ["O", 0.6752, 0.6738, 0.4045], ["O", 0.2988, 0.9914, 0.476], ["O", 0.9553, 0.1607, 0.222], ["N", 0.4613, 0.312, 0.6623], ["O", 0.0434, 0.4795, 0.8977], ["N", 0.6821, 0.853, 0.5385], ["Sm", 0.2796, 0.9237, 0.7707], ["O", 0.761, 0.0519, 0.7781], ["Sm", 0.7473, 0.6807, 0.8093], ["Sm", 0.9109, 0.0706, 0.5098], ["O", 0.3861, 0.892, 0.2687], ["O", 0.0803, 0.5984, 0.265], ["Sm", 0.8447, 0.1486, 0.3859], ["O", 0.7075, 0.4133, 0.5242], ["N", 0.2458, 0.4459, 0.2949], ["O", 0.1586, 0.0342, 0.7731], ["Sm", 0.8489, 0.3956, 0.4583], ["O", 0.6585, 0.3151, 0.4109], ["N", 0.9729, 0.8269, 0.6153], ["Sm", 0.996, 0.8885, 0.7087], ["O", 0.9068, 0.6188, 0.4417], ["Sm", 0.6381, 0.2916, 0.3162], ["Sm", 0.9027, 0.6347, 0.232], ["Sm", 0.2926, 0.6778, 0.2975], ["O", 0.754, 0.1784, 0.295], ["O", 0.7666, 0.524, 0.7399], ["Sm", 0.6646, 0.6757, 0.3078], ["Sm", 0.3622, 0.8004, 0.6599], ["O", 0.5993, 0.7589, 0.827], ["O", 0.2038, 0.7459, 0.3674], ["Sm", 0.84, 0.1509, 0.699], ["Sm", 0.4935, 0.6352, 0.5742], ["Sm", 0.9869, 0.0143, 0.2873], ["O", 0.559, 0.4438, 0.3345], ["Sm", 0.2489, 0.5326, 0.7305], ["O", 0.2966, 0.5368, 0.8686], ["O", 0.3976, 0.1295, 0.3659], ["Sm", 0.1678, 0.9487, 0.5643], ["Sm", 0.5663, 0.9596, 0.5542], ["H", 0.8601, 0.0994, 0.2172], ["H", 0.4175, 0.1892, 0.2293], ["H", 0.6118, 0.4745, 0.2288], ["H", 0.2336, 0.4141, 0.2545], ["H", 0.9517, 0.4444, 0.9105], ["H", 0.7903, 0.5258, 0.8997], ["H", 0.3947, 0.1311, 0.8941], ["H", 0.2429, 0.5304, 0.9006]]}, "definitions": "The barrier for holes is the channel's valence edge less the insulator's, and that for electrons is the insulator's conduction edge less the channel's. By our own rule, the glass's valence edge passes over one filled level for every 20 anions, which in oxides usually puts it 0.2 to 0.7 eV under the highest, and with nitrogen can put it further. Its conduction edge passes over up to as many empty levels that are spread over fewer than ten atoms.", "notes_on_the_results": {"why_null": "Most of this design's stacks have no gap, so charge can cross their interfaces and pin the line-up. The mean barriers are left null, as are those of each stack with no gap."}, "run_times": ["r²SCAN and HSE06 on the channel in our DFT code, 2 runs (3 to 12 atoms): 10 to 58 s each on 16 vCPUs (AMD EPYC).", "melt, quench and vibrations of the glass with PET-MAD, 6 runs (97 atoms): 1,543 to 2,017 s each on 4 vCPUs (AMD EPYC).", "r²SCAN relaxation of the glass in our DFT code, 6 runs (97 atoms): 235 to 1,047 s each on 16 vCPUs (AMD EPYC, Intel Xeon).", "levels of the glass in our DFT code, once with HSE06 and twice with dielectric-dependent PBE0, 6 runs (97 atoms): 273 to 784 s each on 16 vCPUs (AMD EPYC, Intel Xeon).", "melt and quench of the film with PET-MAD, 16 runs (125 atoms): 688 to 2,457 s each on 4 vCPUs (AMD EPYC, Intel Xeon).", "relaxation of the sheet on the film with PET-MAD and D3, 16 runs (161 atoms): 268 to 718 s each on 4 vCPUs (AMD EPYC).", "r²SCAN+rVV10 relaxation of the stack in our DFT code, 16 runs (161 atoms): 120 to 409 s each on 16 vCPUs (AMD EPYC, Intel Xeon)."]}